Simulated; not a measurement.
{"formula": "Ca2NpVO6", "space_group": "P2_1/c", "property": "magnetic ground state among collinear orders", "method": {"name": "r²SCAN", "program": "dft", "known_error": "On compounds of Ce, Yb and the actinides in our tests, it told rightly whether a magnet has a net moment or is an antiferromagnet in 29 of 41, and gave moments to 30 of 43 that have no magnetic order."}, "notes": ["The moments are spins alone, and a site's is that within a sphere whose radius is about 0.4 of its atom's shortest bond.", "A label such as O1 counts that element's sites, in the structure's order.", "The values with spin–orbit coupling rest on a further run, with no atom moved and the spins started along c. All the others leave it out. A small change in an actinide's spin doesn't show that the coupling matters little.", "A partly filled 5f shell has several states in r²SCAN, and a calculation can end in one that is up to 0.1 eV per atom above the lowest, with another gap and another ranking of the magnetic orders.", "The moments on neptunium are the spins alone, without the orbital moment, which opposes the spin and is usually as large or larger. The real moments on neptunium, and their order, may be quite different, or they may vanish.", "The fillings of the 5f orbitals in these states weren't compared, so some of the difference between them may not be a coupling of the spins.", "r²SCAN puts the filled 5f levels of neptunium too high and the empty ones too low, so the real gap may be much wider than r²SCAN's, as it was by 1.5 to 2 eV in our tests of three dioxides."], "caution": "Some of these results are doubtful; see the notes after them.", "values": {"magnetic_order": "ferromagnetic", "kind_of_order_is_decided_in_this_method": true, "net_moment_μB_per_formula_unit": 4.0, "magnetisation_T": 0.37, "site_moments_μB": {"Np": 1.98, "V": 1.38, "O1": -0.04, "O2": -0.03, "O3": -0.05}, "with_spin_orbit": {"sizes_of_spin_moments_μB": {"Np": 1.84, "V": 1.39}, "net_spin_moment_μB_per_formula_unit": 3.88}, "without_it_on_the_same_k_points": {"sizes_of_spin_moments_μB": {"Np": 1.98, "V": 1.38}, "net_spin_moment_μB_per_formula_unit": 4.0}, "list_of_orders": [{"order": "parallel spins", "energy_meV_per_magnetic_atom": 0}, {"order": "spins opposed in none of the Np–V pairs at 3.96 Å, 1/4 at 3.99 Å and half of the Np–Np pairs at 5.78 Å", "energy_meV_per_magnetic_atom": 12.7}, {"order": "spins opposed in half of the Np–V pairs at 3.96 Å, none at 3.99 Å and none of the Np–Np pairs at 5.78 Å", "energy_meV_per_magnetic_atom": 14.8}, {"order": "Np opposed to V (spins opposed in all of the Np–V pairs at 3.96 Å, all at 3.99 Å and none of the Np–Np pairs at 5.78 Å)", "energy_meV_per_magnetic_atom": 74}]}, "structure": {"cell": {"a": 5.506, "b": 5.78, "c": 9.624, "beta": 124.58}, "sites": [["Ca", "4e", 0.2619, 0.0562, 0.7472], ["Np", "2a", 0, 0, 0], ["V", "2d", 0.5, 0, 0.5], ["O", "4e", 0.159, 0.0409, 0.2627], ["O", "4e", 0.2594, 0.6879, 0.0514], ["O", "4e", 0.3631, 0.2037, 0.0577]], "relaxed_in": "r²SCAN", "starting_structure": "a calculated one from the Alexandria database"}, "ground_state": {"method": "r²SCAN", "program": "dft", "energy_above_hull_meV_per_atom": 79}, "notes_on_the_results": {"notes": ["By their coarse meshes of k-points, the list's energies can be several meV off.", "The pairs that O bridges at over 140° are Np–O–V at 3.96 Å (145°) and 3.99 Å (146 to 148°).", "This is the lowest state found from 20 collinear starts. The list's distances and energies, per Np or V atom, are from rougher runs with fewer k-points, on the structure relaxed from parallel spins. With the two compared states relaxed and with the full k-points, the best other state of short period (spins opposed in none of the Np–V pairs at 3.96 Å, half at 3.99 Å and all of Np–Np at 5.78 Å) lies 24 meV per Np or V atom higher. An order that turns over less often, as with two layers up and two down, or unevenly, as with one spin in four, lies closer to parallel spins, at +11.6 meV per Np or V atom with the full k-points, but isn't counted as the best other state. At least one more order whose period is longer than the shortest in its direction lies closer too, and isn't counted either. The list leaves out further states, from +25 up."]}}